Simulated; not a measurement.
{"material": "amorphous As₃₆S₃₃Se₃₁", "nominal_atomic_percent": {"As": 36.0, "S": 33.0, "Se": 31.0}, "how_its_cells_were_made": "A learned potential (a NEP) cooled 6 melts of about 100 atoms (starting temperature 1200 K) at 0.7 K/ps, under 0.3 GPa, and another, PET-MAD, annealed them. VASP, in r²SCAN+rVV10 without spin, then relaxed each glass's atoms and volume at 0 K. The melts were cooled under a load, which was chosen to bring six trial glasses near their measured densities. So fast a quench leaves more disorder than a real glass has, and the composition may really crystallise or unmix.", "cells": 6, "density": {"method": "The volume that VASP's r²SCAN+rVV10 gave after the learned potential's quench.", "known_error": "It was about 4% under the measured density in 32 chalcogenide glasses and films.", "g_per_cm3": 3.72}, "thermal_conductivity": {"method": "Calculated by the harmonic theory of Allen and Feldman, in r²SCAN+rVV10 without spin, by our plane-wave PAW DFT code. That relaxed each cell's atoms again at its volume, to 0.003 eV/Å, and found its force constants by perturbation theory, at 300 eV and Γ. They were interpolated to 4×4×4 wavevectors, with the long-ranged forces of the Born charges. A mode's diffusivity sums its couplings to the others by the heat flux, and we gave that sum's delta function a Gaussian's standard deviation of 0.47 to 0.49 meV, which is four spacings of the lower half of the modes. The modes have Bose–Einstein statistics, and the structure is frozen at every temperature. Anharmonicity, the long free paths of sound waves, any electrons' heat and a film's interfaces are left out.", "known_error": "It usually reads low, and it failed its check on changes. For about 35 chalcogenide glasses and films at room temperature, it gave a median of about 0.75 of the measured value, and 0.6 to 1.15 for eight in ten. Most bulk selenides read about 0.7, as did Ge₂Sb₂Te₅, the best-measured film, while one laboratory's films and two Te-rich glasses mostly read high. It followed the changes among bulk Ge–Ga–Se glasses, but among like tellurides it did worse than assuming none. Other temperatures are unchecked, and many such glasses soften or crystallise below 600 K.", "numerical_tests": "In tests on about ten chalcogenide cells, another k-point moved the value at 300 K by up to 4%, and the recommended 500 eV by about 1% at most. Leaving out the Born charges' forces lowered it by 2 to 6%. VASP's force constants, with our own sum, gave 7% more in one cell. Twice the atoms moved GeSe₂'s by −1 ± 3%.", "cautions": ["Some of these results are doubtful; see the notes after them."], "at_300_k_w_per_m_k": 0.155, "its_standard_error_over_the_cells": 0.004, "by_cell_at_300_k_w_per_m_k": {"1": 0.153, "2": 0.16, "3": 0.164, "4": 0.165, "5": 0.144, "6": 0.143}, "thermal_diffusivity_at_300_k_mm2_per_s": 0.112, "by_temperature_w_per_m_k": {"100 K": 0.138, "150 K": 0.147, "200 K": 0.151, "250 K": 0.154, "300 K": 0.155, "400 K": 0.156, "500 K": 0.157, "600 K": 0.157}, "notes_on_the_results": {"cautions": ["In cell 3, some interpolated modes away from Γ are imaginary, and are left out."]}}, "minimum_thermal_conductivity": {"method": "Cahill and Pohl's formula, for comparison, with the speeds of sound from Voigt's averages of VASP's r²SCAN+rVV10 elastic constants. For those a learned potential proposed how the ions follow a strain.", "known_error": "It reads high. For about 35 chalcogenides, the value at 300 K was a median 1.3 times the measured one, and 1.1 to 2.1 for eight in ten. Such cells' Young's moduli average about 14% under the measured ones, so the speeds are probably a little low.", "longitudinal_and_transverse_speeds_km_per_s": [2.3, 1.22], "at_300_k_w_per_m_k": 0.28, "at_high_temperature_w_per_m_k": 0.29}, "thermodynamics": {"method": "Our harmonic sums over the same r²SCAN+rVV10 modes of our DFT code, at constant volume.", "known_error": "They weren't checked against measurements. They leave out anharmonicity, expansion, the glass transition and the configurational entropy.", "heat_capacity_j_per_g_k": {"100 K": 0.252, "150 K": 0.31, "200 K": 0.342, "250 K": 0.361, "300 K": 0.372, "400 K": 0.385, "500 K": 0.391, "600 K": 0.394}, "vibrational_entropy_at_300_k_j_per_k_and_mole_of_atoms": 37.8, "zero_point_energy_mev_per_atom": 32.1}, "vibrations": {"method": "Our sums over the same harmonic r²SCAN+rVV10 modes and Allen–Feldman diffusivities of our DFT code, with the cells pooled. A participation ratio is 1 where all atoms share a mode's energy equally.", "known_error": "They weren't checked against measurements. In four cells of various glasses, VASP's wavenumbers agreed within about 5 cm⁻¹ (root mean square). So small a cell describes the lowest band poorly, and overstates a localised mode's participation ratio.", "columns": ["per cent of the modes", "their mean diffusivity in mm²/s", "per cent of the conductivity at 300 K", "their mean participation ratio at Γ", "per cent of the infrared intensity at Γ, by the Born charges of every cell"], "by_wavenumber_per_cm": {"0 to 50": [14.7, 0.319, 45.0, 0.44, 0.9], "50 to 100": [21.1, 0.166, 33.5, 0.43, 3.0], "100 to 150": [16.0, 0.08, 12.1, 0.32, 5.0], "150 to 200": [9.3, 0.024, 2.1, 0.12, 7.6], "200 to 250": [11.4, 0.03, 3.0, 0.12, 26.9], "250 to 300": [8.8, 0.019, 1.4, 0.08, 16.5], "300 to 350": [9.2, 0.028, 2.1, 0.08, 28.0], "350 to 400": [8.1, 0.013, 0.8, 0.06, 10.7], "400 to 450": [0.6, 0.001, 0.0, 0.02, 0.7], "450 to 500": [0.7, 0.001, 0.0, 0.02, 0.2], "500 to 550": [0.2, 0.001, 0.0, 0.02, 0.6]}}, "dielectric_response": {"method": "Perturbation theory in r²SCAN+rVV10 by our DFT code, on one shifted k-point, with the ions' part from the harmonic modes at Γ. One soft mode can dominate that part in a cell, so these are medians over every cell.", "known_error": "These weren't checked against measurements, and defect levels in a quenched cell's gap can inflate them. In 99 chalcogenide cells the electronic constant was a median 6% above that of a method in VASP, and the static one 9%.", "electronic_dielectric_constant": 7.13, "static_dielectric_constant": 10.4, "mean_born_charges_e": {"As": 1.91, "S": -1.19, "Se": -0.99}}, "run_times": ["r²SCAN+rVV10 relaxation, perturbation theory with a field and Allen–Feldman sums in our DFT code, 6 runs (100 atoms): 612 to 1,079 s each on 16 vCPUs (AMD EPYC, Intel Xeon)."]}